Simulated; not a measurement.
{"formula": "C28H18Eu2N4O16S2", "space_group": "P-1", "property": "plasma frequency and Fermi velocity", "method": {"name": "r²SCAN+rVV10", "program": "The DFT code and BoltzTraP2 26.3.1", "known_error": "In our tests on 28 metals, its plasma frequencies missed the measured ones by 13% in the median and were mostly too high, most of all in the magnets Fe and FeSn, at 1.7 and 2.6 times the measured."}, "notes": ["BoltzTraP2 interpolated the bands from 442 irreducible k-points. The sums over the Fermi surface are at 300 K, without spin–orbit coupling. The plasma frequency is Drude's, unscreened. All electrons are taken to have one mean free path λ, which isn't calculated. Correlations that make electrons heavier are left out.", "These are the figures of the magnetic order that is given, and can change much with that order.", "The remaining notes are on the crystal's structure and ground state.", "r²SCAN can make the volume of a compound of divalent Eu 5% too small. It also binds trivalent Eu too weakly, by about 0.6 eV for each Eu atom beyond its usual error, in our test against measurement."], "caution": "Some of these results are doubtful; see the notes after them.", "structure": {"cell": {"a": 7.493, "b": 9.514, "c": 10.107, "alpha": 100.18, "beta": 98.62, "gamma": 93.82}, "sites": [["N", "2i", 0.076, 0.2547, 0.327], ["N", "2i", 0.2015, 0.6807, 0.727], ["H", "2i", 0.0305, 0.7965, 0.014], ["H", "2i", 0.1514, 0.9006, 0.7407], ["H", "2i", 0.2603, 0.3802, 0.6923], ["H", "2i", 0.3406, 0.6949, 0.7484], ["H", "2i", 0.312, 0.6882, 0.0824], ["H", "2i", 0.3668, 0.476, 0.4155], ["H", "2i", 0.373, 0.0822, 0.6971], ["H", "2i", 0.469, 0.4753, 0.1196], ["H", "2i", 0.4901, 0.0938, 0.8417], ["Eu", "2i", 0.3118, 0.0861, 0.381], ["C", "2i", 0.0231, 0.6911, 0.368], ["C", "2i", 0.0266, 0.159, 0.6336], ["C", "2i", 0.0435, 0.3092, 0.0059], ["C", "2i", 0.0489, 0.5695, 0.0146], ["C", "2i", 0.0903, 0.5554, 0.6871], ["C", "2i", 0.0969, 0.7895, 0.7164], ["C", "2i", 0.0851, 0.4028, 0.3452], ["C", "2i", 0.1243, 0.4126, 0.6735], ["C", "2i", 0.2021, 0.6504, 0.398], ["C", "2i", 0.2263, 0.328, 0.0543], ["C", "2i", 0.2315, 0.5058, 0.388], ["C", "2i", 0.2376, 0.583, 0.0611], ["C", "2i", 0.3249, 0.4644, 0.0807], ["C", "2i", 0.3669, 0.7518, 0.453], ["O", "2i", 0.0613, 0.9196, 0.3055], ["O", "2i", 0.1659, 0.1222, 0.5847], ["O", "2i", 0.2221, 0.062, 0.0978], ["O", "2i", 0.3564, 0.8853, 0.4967], ["O", "2i", 0.4385, 0.2436, 0.2416], ["O", "2i", 0.4823, 0.1645, 0.0092], ["O", "2i", 0.4919, 0.0675, 0.7438], ["O", "2i", 0.4797, 0.2959, 0.5352], ["S", "2i", 0.3474, 0.1856, 0.0983]], "relaxed_in": "r²SCAN+rVV10", "starting_structure": "a measured one from the Crystallography Open Database"}, "values": {"plasma_frequency_eV": 0.23, "rms_fermi_velocity_1e5_m_per_s": 0.4, "resistivity_times_mean_free_path_1e-16_ohm_m2": 452, "lowest_plasma_frequency_eV": 0.03, "highest_plasma_frequency_eV": 0.39, "resistivity_times_mean_free_path_along_best_axis_1e-16_ohm_m2": 156, "resistivity_times_mean_free_path_along_worst_axis_1e-16_ohm_m2": null, "spin_polarisation_of_current_percent": 78}, "ground_state": {"method": "r²SCAN+rVV10", "program": "dft", "energy_above_hull_meV_per_atom": 177, "magnetic_order": "ferromagnetic", "kind_of_order_is_decided_in_this_method": false}, "notes_on_the_results": {"notes": ["The plasma frequency is 0.39 eV along a, 0.05 at 9° from the normal to the ab plane and 0.03 at 2° from the normal to the ac plane, with a root mean square of 0.23.", "The resistivity times λ is 156 × 10⁻¹⁶ Ω m² along a, 6500 at 9° from c and 13000 normal to the ac plane, with a harmonic mean of 452. A product of over 999 isn't given as a value, since it is only rough, and the k-mesh's noise can make it far too low.", "The mean plasma frequency is 0.22 eV for the majority spin and 0.08 eV for the minority spin, which add in squares. In these sums the two spins have 0.12 and 0.01 states per eV and atom, with root-mean-square velocities of 0.39 and 0.47 × 10⁵ m/s. With one relaxation time, the current's spin polarisation is 78%, in favour of the majority spin.", "A plasma frequency under 0.2 eV may be mostly the k-mesh's noise.", "r²SCAN+rVV10 puts europium's filled 4f states too high, so the real crystal may be a semiconductor, with no Fermi surface.", "The remaining notes are on the crystal's structure and ground state.", "Its Eu has a moment of about 6 μB, which marks it as trivalent, or nearly so. The real trivalent ion has no moment in its ground state, since its orbital moment, which is left out here, cancels its spin. r²SCAN+rVV10 also puts its one empty majority-spin 4f level at or just above the Fermi level, which closes any real gap or makes it far too narrow.", "The magnetic order is undecided, since the lowest states are too close to rank with confidence.", "The ground state's Fermi level lies about 0.2 eV below a gap of about 2.9 eV, with 2 holes between them for every 70 atoms. A functional without exact exchange, or a high symmetry, can spread out a carrier that the real crystal traps. r²SCAN puts europium's filled 4f states too high, which often closes a gap, and then makes its magnetic order unreliable. In that functional the crystal's electrons nearly fill whole bands, so the real one may well be a semiconductor.", "r²SCAN+rVV10 can choose the wrong magnetic order in a metal."]}, "run_times": {"this_property": ["r²SCAN+rVV10 single point with band energies, 8 runs (70 atoms, 160 k-points, spin-polarised): from 2.5 min to 4.0 min (both of those: bands at 160 k-points) on 16 vCPUs (AMD EPYC), summing to 28 min.", "BoltzTraP2, band interpolation and Boltzmann transport, 3 runs (70 atoms, 8 bands): from 3 s (61 irreducible k-points) to 4 s (442 irreducible k-points) on 4 vCPUs (AMD EPYC), summing to 10 s.", "Together these used 7.4 vCPU-hours."]}}